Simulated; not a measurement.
{"formula": "LuVO4", "space_group": "Cmcm", "property": "effective masses", "method": {"name": "r²SCAN without spin–orbit coupling or phonons, as the bare bands' conductivity masses, averaged over each edge's carriers at 300 K", "program": "The DFT code and BoltzTraP2 26.3.1", "known_error": "In our tests against HSE06 with spin–orbit coupling, r²SCAN's mean masses were 8% off for the electrons of 12 semiconductors and 13% off for the holes of nine, which were mostly too light."}, "notes": ["A carrier's mass is the harmonic mean over directions.", "The distance to the next band is the least at one k-point, among the states within 0.1 eV of the edge.", "r²SCAN puts lutetium's filled 4f level too high, so it may form the valence top here or mix into it, where a real crystal's doesn't.", "The remaining notes are on the crystal's structure and ground state.", "In our tests on thirteen oxides of pentavalent V, the gap in r²SCAN was from 13% narrower than the measured one to 30% wider, and more often wider."], "structure": {"cell": {"a": 5.764, "b": 8.593, "c": 6.925}, "sites": [["Lu", "4a", 0, 0, 0], ["V", "4c", 0, 0.3626, 0.25], ["O", "8f", 0, 0.2515, 0.053], ["O", "8g", 0.2439, 0.9746, 0.25]], "relaxed_in": "r²SCAN", "starting_structure": "a calculated one from the Open Quantum Materials Database"}, "values": {"electron_mass_mₑ": 1.4, "electron_masses_by_direction_mₑ": {"along a": 0.97, "along b": 1.6, "along c": 2.5}, "electron_density_of_states_mass_mₑ": 1.5, "effective_density_of_conduction_states_at_300_K_per_cm3": 4.5e+19, "conduction_bottom_at": "Γ", "distance_to_the_next_conduction_band_eV": 0.28, "hole_mass_mₑ": 2.0, "hole_masses_by_direction_mₑ": {"along a": 0.85, "along b": 3.7, "along c": 12}, "hole_density_of_states_mass_mₑ": 4.7, "effective_density_of_valence_states_at_300_K_per_cm3": 2.6e+20, "valence_top_at": "Γ", "distance_to_the_next_valence_band_eV": 0.0}, "ground_state": {"method": "r²SCAN", "program": "dft", "energy_above_hull_meV_per_atom": 77, "magnetic_order": "none"}, "notes_on_the_results": {"notes": ["The remaining notes are on the crystal's structure and ground state.", "The crystal lies 77 meV per atom above another structure of this formula, a measured one (COD 9013518) in space group I4_1/amd."]}, "run_times": {"this_property": ["r²SCAN single point with band energies (12 atoms, 48 k-points, bands at 60 k-points): 10 s on 4 vCPUs (AMD EPYC).", "r²SCAN single point with band energies, 4 runs (12 atoms, 48 k-points): from 9 s (bands at 320 k-points) to 13 s (bands at 271 k-points) on 16 vCPUs (AMD EPYC), summing to 43 s.", "BoltzTraP2, band interpolation and Boltzmann transport (12 atoms, 7 bands, 556 irreducible k-points): 8 s on 4 vCPUs (Intel Xeon).", "Together these used 13 vCPU-minutes."]}}